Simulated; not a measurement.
{"material": "amorphous Si₇₂Ti₁₆Al₁₂ oxide", "nominal_atomic_percent": {"Al": 4.08, "O": 65.99, "Si": 24.49, "Ti": 5.44}, "how_its_cells_were_made": "The learned potential PET-MAD-S 1.6 cooled 6 melts of about 100 atoms (starting temperature 3900 to 4500 K) at 86 to 98 K/ps, with its pressure corrected to DFT's, to 45% of their starting temperature, and then to 300 K in a few ps. VASP, in r²SCAN+rVV10 without spin, then relaxed each glass's atoms and volume at 0 K. Springs kept the hot anions from pairing. So fast a quench leaves more disorder than a real glass has, and the composition may really crystallise or unmix.", "cell": "Number 2 of 6. One cell's values scatter about the glass's.", "atoms_in_the_cell": {"Al": 4, "O": 66, "Si": 24, "Ti": 6}, "structure": {"method": "A learned potential's quench, last relaxed in r²SCAN+rVV10 by our DFT code.", "cubic_cell_side_angstrom": 11.403, "positions_angstrom": {"Al": [[5.52, 6.46, 2.92], [5.15, 6.27, 5.95], [10.89, 6.6, 1.5], [2.24, 0.55, 2.53]], "O": [[3.54, 9.13, 5.04], [8.62, 11.14, 8.82], [10.76, 1.1, 9.18], [7.55, 6.18, 10.45], [10.75, 2.99, 1.84], [9.48, 11.36, 11.29], [1.64, 7.92, 6.47], [10.56, 0.8, 6.54], [5.41, 8.12, 3.35], [6.07, 5.57, 4.59], [4.43, 11.01, 11.0], [3.55, 6.54, 5.35], [11.0, 10.01, 9.5], [8.52, 1.36, 2.47], [3.84, 0.28, 3.17], [0.91, 7.74, 10.24], [6.19, 1.41, 3.62], [7.45, 3.65, 3.43], [9.99, 5.39, 9.06], [7.89, 7.19, 7.72], [8.64, 4.48, 1.04], [8.48, 8.3, 4.49], [8.27, 9.67, 6.64], [2.39, 9.52, 11.4], [11.12, 6.21, 5.79], [4.96, 2.19, 11.38], [10.8, 1.5, 4.02], [10.52, 3.13, 7.64], [2.28, 0.64, 0.8], [10.62, 8.92, 2.86], [5.72, 8.06, 5.96], [1.57, 7.89, 3.88], [1.42, 10.36, 2.77], [0.89, 7.85, 1.41], [9.89, 3.18, 10.66], [1.6, 2.11, 3.03], [11.14, 5.22, 0.53], [2.89, 2.73, 9.77], [9.62, 7.99, 10.13], [8.44, 1.81, 5.07], [11.33, 4.04, 4.2], [6.45, 0.78, 9.78], [7.67, 4.02, 8.47], [3.15, 7.0, 0.21], [9.19, 7.17, 1.14], [10.71, 8.87, 5.76], [8.14, 9.71, 2.02], [4.53, 1.14, 5.57], [3.76, 4.5, 0.14], [5.64, 5.54, 7.41], [10.53, 6.32, 3.17], [5.73, 6.21, 1.02], [9.41, 10.83, 4.63], [5.23, 3.97, 9.47], [10.97, 7.7, 8.02], [6.62, 0.28, 0.87], [6.46, 9.67, 8.66], [4.04, 1.15, 8.08], [1.43, 1.73, 7.73], [8.92, 5.21, 4.89], [6.48, 0.47, 7.25], [2.24, 0.12, 9.64], [5.76, 10.45, 4.6], [7.47, 6.28, 2.83], [5.69, 2.97, 7.06], [3.91, 5.83, 2.53]], "Si": [[0.85, 8.91, 2.84], [10.52, 5.41, 4.51], [5.19, 1.44, 6.99], [9.81, 0.92, 5.11], [0.14, 2.7, 3.25], [7.02, 11.21, 8.63], [10.18, 3.92, 0.66], [7.64, 2.05, 3.66], [0.05, 7.64, 6.49], [2.8, 11.06, 11.1], [4.07, 5.85, 0.93], [9.95, 11.23, 9.75], [5.11, 8.98, 4.65], [5.57, 0.72, 11.13], [2.59, 7.82, 5.16], [5.02, 0.47, 4.19], [2.62, 1.44, 8.8], [6.07, 4.15, 8.1], [7.57, 5.13, 4.02], [11.04, 8.4, 9.48], [4.19, 3.33, 10.52], [11.21, 1.67, 7.74], [1.92, 8.02, 0.06], [9.25, 9.42, 5.37]], "Ti": [[9.43, 3.72, 8.97], [8.31, 11.38, 1.31], [7.72, 5.97, 0.82], [6.99, 8.63, 7.27], [8.94, 8.28, 2.72], [8.76, 6.68, 9.24]]}}, "density": {"method": "The volume that VASP's r²SCAN+rVV10 gave after the learned potential's quench.", "known_error": "It was 4% from the measured density (root mean square) in 45 oxide glasses and dense films.", "g_per_cm3": 2.38}, "thermal_conductivity": {"method": "Calculated by the harmonic theory of Allen and Feldman, in r²SCAN+rVV10 without spin, by our plane-wave PAW DFT code. That relaxed the cell's atoms again at its volume, to 0.003 eV/Å, and found its force constants by perturbation theory, at 500 eV and Γ. They were interpolated to 4×4×4 wavevectors, with the long-ranged forces of the Born charges. A mode's diffusivity sums its couplings to the others by the heat flux, and we gave that sum's delta function a Gaussian's standard deviation of 1.4 meV, which is four spacings of the lower half of the modes. The modes have Bose–Einstein statistics, and the structure is frozen at every temperature. Anharmonicity, the long free paths of sound waves, any electrons' heat and a film's interfaces are left out.", "known_error": "It usually reads low, and it failed its check on films. For about 55 bulk oxide glasses at room temperature, it gave a median 0.8 of the measured value, and 0.65 to 1.1 for eight in ten. About a quarter of those were measured as diffusivities, which we multiplied by our own heat capacities. For 19 oxide and nitride films the median was 0.8 too, but that range was 0.5 to 1.6, and it predicted the changes between one laboratory's films no better than assuming none. In–Zn and In–Ga–Zn oxides read 0.45 to 0.75, and no oxide of Hf or Zr could be checked. Other temperatures are nearly unchecked, and the cold values can be much lower still, as Si₃N₄'s was at 100 K.", "at_300_k_w_per_m_k": 0.92, "along_x_y_and_z_at_300_k_w_per_m_k": [0.928, 0.966, 0.865], "by_temperature_w_per_m_k": {"100 K": 0.478, "150 K": 0.654, "200 K": 0.773, "250 K": 0.857, "300 K": 0.92, "400 K": 1.0, "500 K": 1.06, "600 K": 1.09}}, "dielectric_response": {"method": "Perturbation theory in r²SCAN+rVV10 by our DFT code, on a shifted 2×2×2 mesh, with the ions' part from the harmonic modes at Γ. One soft mode can dominate that part in a cell.", "known_error": "These weren't themselves checked against measurements. In 356 oxide cells both constants were a median 2% above those of a method in VASP, whose static constant erred by about 25% against measured oxides. That one was 1.6 to 1.8 times too high for five of nine films with much La or Zr, and only 0.4 to 0.6 of the four highest measured constants, those of Nb₂O₅, SrTa₂O₆, LaLuO₃ and a bismuth borate.", "electronic_dielectric_constant": 2.45, "static_dielectric_constant": 4.93, "mean_born_charges_e": {"Al": 2.68, "O": -1.73, "Si": 3.36, "Ti": 3.85}}, "run_times": ["r²SCAN+rVV10 relaxation, perturbation theory with a field and Allen–Feldman sums in our DFT code (100 atoms): 442 s on 16 vCPUs (AMD EPYC)."]}